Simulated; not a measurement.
{"series": "one dangling bond's passivants (at H105, a dangling bond on As, backed by one As, one Ga and one In) in a stack of Al₂O₃ on As-terminated In₀.₅Ga₀.₅As(001), by the passivant", "what_changes": "the passivant", "about": "These values are gathered from the members' own records, and the series may have further members that aren't given here. A pair of members is compared in the methods that have both. The methods disagree on it if two put it in opposite orders, each by more than any stated margin, and it's otherwise too close to tell if one is within that margin. Signs are counted likewise. A percentage is null where the mean size is within the margin. Agreement between methods doesn't show that they're right.", "quantities": [{"quantity": "the binding energy against the free atoms or radicals, in eV, with the Fermi level at mid-gap in In₀.₅Ga₀.₅As", "methods_and_checks": ["Plane-wave PAW DFT, with waves that fade out about a cutoff of 510 eV and end at 561, the one k-point (¼, ¼, ¼) and 0.01 eV of Gaussian smearing. The meta-GGA r²SCAN and the screened hybrid HSE06 each relaxed all the atoms, at a fixed lattice. The learned potential PET-MAD proposed the forms. Each defect is in its lowest held charge, and a group such as OH is whole unless a note says otherwise. A layer's band edges are calculated apart, in the same functional on a k-mesh, and lined up by the potential at its inner atoms. They are the bulk material's, and lack a thin layer's confinement, though a monolayer's are those of the lone sheet. A crystal's have r²SCAN's shift from spin–orbit coupling, which nothing else has, and a glass's lie in the tails of its bands. Against 10 measured activation energies of H₂'s reaction with dangling bonds and of the H's loss, with zero-point terms, HSE06 was 0.35 eV off on average (16% of their size). That missed our marks, but beat predicting no change between like cases. The others' mean misses were: HISS 0.36 eV (17%), r²SCAN 0.39 eV (18%). At the Si and Ge of a channel, its barriers counted from H₂ in the gas were on average 0.33 eV too low (21%), and its energies to free an H atom 0.48 eV too high (18%). Some of the measured barriers count from H₂ dissolved in the oxide, which could move that first error by 0.1 eV (6%) either way. Those are all in Si, SiGe, SiC or SiO₂, and no other material's, passivant's or step's energy was checked. r²SCAN's anharmonic X–H stretches were on average 2.6% from 12 measured ones, some of them on free surfaces. That failed our check, as it did no better between like cases than predicting no change. Against 10 measured levels of dangling bonds at Si and SiC under SiO₂, HSE06 was 0.58 eV off on average (28% of the gap). That failed our check, as it did no better between like cases than predicting no change. On Si its +1/0 levels were on average 0.31 eV too low (28%), and its 0/−1 levels 0.13 eV too high (12%). On SiC those of a C adatom over a second-layer C, which may not be the measured centre, were 2.01 eV too high (62%). Against 46 measured levels of main-group defects in bulk crystals, placed in the middle of such stacks' channels, HSE06 gave a value for 43, and was 0.13 eV off on average (7% of the gap). That missed our marks, but beat predicting no change between like cases. Against 24 measured levels of transition metals placed likewise, HSE06 was 0.18 eV off on average (13% of the gap). That passed our check. Against 9 measured levels in insulators, which are less surely assigned, HSE06 gave a value for 7, and was 0.54 eV off on average (8% of the insulator's calculated gap), mostly too low. That missed our marks, but beat predicting no change between like cases. Against 36 measured valence offsets at insulators, HSE06 was 0.73 eV off on average (36% of their size), mostly too low. That missed our marks, but beat predicting no change between like cases. HSE06's isotropic hyperfine couplings were a median of 22% from 9 measured ones. That missed our marks, but beat predicting no change between like cases. For Al₂O₃ on As-terminated In₀.₅Ga₀.₅As(001), the HSE06 barrier for holes from In₀.₅Ga₀.₅As into amorphous Al₂O₃, as a mean over its interfaces, is 1.17 eV (44%) over one laboratory's measurement. For Al₂O₃ on As-terminated In₀.₅Ga₀.₅As(001), the HSE06 barrier for electrons from the valence edge of In₀.₅Ga₀.₅As into amorphous Al₂O₃, as a mean over its interfaces, is 1.76 eV (52%) under the median of 2 laboratories' measurements. On Al₂O₃ on As-terminated In₀.₅Ga₀.₅As(001): Its faces' As was allowed to bond to the film's metal but not to O, which sets a large dipole. Seven As atoms there are threefold. In HSE06 the film's bands, and probably its defects' levels with them, lie 1.7 eV lower against the channel than on a cation-terminated (001) face, and the barrier for electrons is 1.1 eV in place of 2.8. Measured barriers are nearer the latter."], "members": [{"member": "Br", "note": "At mid-gap HSE06 has the charge −1 when bare, and 0 with the passivant. The stack was built round an H atom at this site, so a larger passivant may have less room than one that was there as the insulator grew. In HSE06 the passivant isn't only a cap, as it also bonds to other atoms: in charge 0, Al200. Such a charge's energies aren't those of one bond. Bare: In r²SCAN the search found a lower electronic state for charge +1, whose energy is given without a relaxation of its own. ", "HSE06": 1.91, "HISS": 2.02, "r²SCAN": 2.0}, {"member": "Cl", "note": "At mid-gap HSE06 has the charge −1 when bare, and −1 with the passivant. The stack was built round an H atom at this site, so a larger passivant may have less room than one that was there as the insulator grew. In HSE06's charge −1 the passivant has left the defect's own atoms, and bonds to Al113 and Al190. In HSE06's charge −2 the passivant has left the defect's own atoms, and bonds to Al113 and Al190. Bare: In r²SCAN the search found a lower electronic state for charge +1, whose energy is given without a relaxation of its own. With the passivant: In HSE06's charge −1 and −2 every held start rebonded, so that the defect left the site at which it was made, or spread into the glass. A level to a charge that stayed includes that rearrangement, which needn't be undone when the carrier returns. With the passivant: In r²SCAN charge 0 lies 0.12 eV lower, by its relaxation alone, once the defect has moved to a site nearby, which isn't counted here.", "HSE06": 2.95, "HISS": 3.05, "r²SCAN": 3.22}, {"member": "F", "note": "At mid-gap HSE06 has the charge −1 when bare, and −1 with the passivant. The stack was built round an H atom at this site, so a larger passivant may have less room than one that was there as the insulator grew. In HSE06's charge 0 the passivant has left the defect's own atoms, and bonds to Al135. In HSE06's charge −1 the passivant has left the defect's own atoms, and bonds to Al135. In HSE06's charge −2 the passivant has left the defect's own atoms, and bonds to Al135. Bare: In r²SCAN the search found a lower electronic state for charge +1, whose energy is given without a relaxation of its own. With the passivant: In HSE06's charge 0, −1 and −2 every held start rebonded, so that the defect left the site at which it was made, or spread into the glass.", "HSE06": 5.11, "HISS": 5.24, "r²SCAN": 5.4}, {"member": "H", "note": "At mid-gap HSE06 has the charge −1 when bare, and 0 with the passivant. Bare: In r²SCAN the search found a lower electronic state for charge +1, whose energy is given without a relaxation of its own. With the passivant: In HSE06's charge −1 and −2 every held start rebonded, so that the defect left the site at which it was made, or spread into the glass. A level to a charge that stayed includes that rearrangement, which needn't be undone when the carrier returns.", "HSE06": 2.73, "HISS": 2.83, "r²SCAN": 2.69}, {"member": "NH₂", "note": "At mid-gap HSE06 has the charge −1 when bare, and 0 with the passivant. The stack was built round an H atom at this site, so a larger passivant may have less room than one that was there as the insulator grew. In HSE06 the passivant isn't only a cap, as it also bonds to other atoms: in charge 0, Al200. Such a charge's energies aren't those of one bond. Bare: In r²SCAN the search found a lower electronic state for charge +1, whose energy is given without a relaxation of its own. ", "HSE06": 2.72, "HISS": 2.76, "r²SCAN": 2.73}, {"member": "O", "note": "At mid-gap HSE06 has the charge −1 when bare, and −1 with the passivant. The stack was built round an H atom at this site, so a larger passivant may have less room than one that was there as the insulator grew. In HSE06 the passivant isn't only a cap, as it also bonds to other atoms: in charge +1 and 0, Ga92; in charge −1, Al135 and Al200. Such a charge's energies aren't those of one bond. In HSE06's charge −2 the passivant has left the defect's own atoms, and bonds to Al135, Al180 and Al200. In HSE06's charge −3 the passivant has left the defect's own atoms, and bonds to Al135, Al180 and Al200. Bare: In r²SCAN the search found a lower electronic state for charge +1, whose energy is given without a relaxation of its own. With the passivant: In HSE06's charge −2 and −3 every held start rebonded, so that the defect left the site at which it was made, or spread into the glass. A level to a charge that stayed includes that rearrangement, which needn't be undone when the carrier returns. With the passivant: In charge +1 the atoms ended in different forms in HSE06 and r²SCAN, so part of their difference is one of structure.", "HSE06": 5.34, "HISS": 5.31, "r²SCAN": 5.63}, {"member": "OH", "note": "At mid-gap HSE06 has the charge −1 when bare, and −1 with the passivant. The stack was built round an H atom at this site, so a larger passivant may have less room than one that was there as the insulator grew. In HSE06 the passivant isn't only a cap, as it also bonds to other atoms: in charge 0, Al200. Such a charge's energies aren't those of one bond. In HSE06's charge −1 the passivant has left the defect's own atoms, and bonds to Al135 and Al200. In HSE06's charge −2 the passivant has left the defect's own atoms, and bonds to Al135 and Al200. Bare: In r²SCAN the search found a lower electronic state for charge +1, whose energy is given without a relaxation of its own. With the passivant: In HSE06's charge −1 and −2 every held start rebonded, so that the defect left the site at which it was made, or spread into the glass. A level to a charge that stayed includes that rearrangement, which needn't be undone when the carrier returns. With the passivant: In r²SCAN charge 0 lies 0.27 eV lower, by its relaxation alone, once the defect has moved to a site nearby, which isn't counted here.", "HSE06": 3.73, "HISS": 3.91, "r²SCAN": 3.94}, {"member": "S", "note": "At mid-gap HSE06 has the charge −1 when bare, and −1 with the passivant. The stack was built round an H atom at this site, so a larger passivant may have less room than one that was there as the insulator grew. In HSE06 the passivant isn't only a cap, as it also bonds to other atoms: in charge +1 and 0, In91 and Ga92; in charge −1, Al135 and Al200. Such a charge's energies aren't those of one bond. Bare: In r²SCAN the search found a lower electronic state for charge +1, whose energy is given without a relaxation of its own. With the passivant: In HSE06 these atoms have left their sites in the clean stack, by up to 1.8 Å: in charge +1 and 0, As99. The energies and levels of such a charge include that rearrangement. With the passivant: In charge +1 and 0 the atoms ended in different forms in HSE06 and r²SCAN, so part of their difference is one of structure.", "HSE06": 3.81, "HISS": 3.79, "r²SCAN": 3.94}, {"member": "SH", "note": "At mid-gap HSE06 has the charge −1 when bare, and 0 with the passivant. The stack was built round an H atom at this site, so a larger passivant may have less room than one that was there as the insulator grew. In HSE06 the passivant isn't only a cap, as it also bonds to other atoms: in charge 0, Al200. Such a charge's energies aren't those of one bond. In HSE06's charge −1 the passivant has left the defect's own atoms, and bonds to Al135 and Al200. In HSE06's charge −2 the passivant has left the defect's own atoms, and bonds to Al135 and Al200. Bare: In r²SCAN the search found a lower electronic state for charge +1, whose energy is given without a relaxation of its own. With the passivant: In HSE06's charge −1 and −2 every held start rebonded, so that the defect left the site at which it was made, or spread into the glass. A level to a charge that stayed includes that rearrangement, which needn't be undone when the carrier returns.", "HSE06": 2.04, "HISS": 2.15, "r²SCAN": 2.08}], "agreement": {"margin": 0.05, "all methods": {"on_each_member's_sign": {"agree": 9, "disagree": 0}, "on_each_pair's_order": {"agree": 34, "disagree": 1, "too_close_to_tell": 1}}, "HISS against HSE06": {"on_each_member's_sign": {"agree": 9, "disagree": 0}, "on_each_pair's_order": {"agree": 34, "disagree": 1, "too_close_to_tell": 1}, "mean_difference": 0.08, "mean_absolute_difference_as_percent_of_the_mean_size": 2.7, "mean_absolute_difference_in_changes_between_members_as_percent_of_their_mean_size": 5.5}, "r²SCAN against HSE06": {"on_each_member's_sign": {"agree": 9, "disagree": 0}, "on_each_pair's_order": {"agree": 34, "disagree": 0, "too_close_to_tell": 2}, "mean_difference": 0.143, "mean_absolute_difference_as_percent_of_the_mean_size": 4.5, "mean_absolute_difference_in_changes_between_members_as_percent_of_their_mean_size": 10.5}}}, {"quantity": "the energy that passivation takes up, in eV, with atoms exchanged with their elements and the Fermi level at mid-gap in In₀.₅Ga₀.₅As", "methods_and_checks": ["Plane-wave PAW DFT, with waves that fade out about a cutoff of 510 eV and end at 561, the one k-point (¼, ¼, ¼) and 0.01 eV of Gaussian smearing. The meta-GGA r²SCAN and the screened hybrid HSE06 each relaxed all the atoms, at a fixed lattice. The learned potential PET-MAD proposed the forms. Each defect is in its lowest held charge, and a group such as OH is whole unless a note says otherwise. A layer's band edges are calculated apart, in the same functional on a k-mesh, and lined up by the potential at its inner atoms. They are the bulk material's, and lack a thin layer's confinement, though a monolayer's are those of the lone sheet. A crystal's have r²SCAN's shift from spin–orbit coupling, which nothing else has, and a glass's lie in the tails of its bands. Against 10 measured activation energies of H₂'s reaction with dangling bonds and of the H's loss, with zero-point terms, HSE06 was 0.35 eV off on average (16% of their size). That missed our marks, but beat predicting no change between like cases. The others' mean misses were: HISS 0.36 eV (17%), r²SCAN 0.39 eV (18%). At the Si and Ge of a channel, its barriers counted from H₂ in the gas were on average 0.33 eV too low (21%), and its energies to free an H atom 0.48 eV too high (18%). Some of the measured barriers count from H₂ dissolved in the oxide, which could move that first error by 0.1 eV (6%) either way. Those are all in Si, SiGe, SiC or SiO₂, and no other material's, passivant's or step's energy was checked. r²SCAN's anharmonic X–H stretches were on average 2.6% from 12 measured ones, some of them on free surfaces. That failed our check, as it did no better between like cases than predicting no change. Against 10 measured levels of dangling bonds at Si and SiC under SiO₂, HSE06 was 0.58 eV off on average (28% of the gap). That failed our check, as it did no better between like cases than predicting no change. On Si its +1/0 levels were on average 0.31 eV too low (28%), and its 0/−1 levels 0.13 eV too high (12%). On SiC those of a C adatom over a second-layer C, which may not be the measured centre, were 2.01 eV too high (62%). Against 46 measured levels of main-group defects in bulk crystals, placed in the middle of such stacks' channels, HSE06 gave a value for 43, and was 0.13 eV off on average (7% of the gap). That missed our marks, but beat predicting no change between like cases. Against 24 measured levels of transition metals placed likewise, HSE06 was 0.18 eV off on average (13% of the gap). That passed our check. Against 9 measured levels in insulators, which are less surely assigned, HSE06 gave a value for 7, and was 0.54 eV off on average (8% of the insulator's calculated gap), mostly too low. That missed our marks, but beat predicting no change between like cases. Against 36 measured valence offsets at insulators, HSE06 was 0.73 eV off on average (36% of their size), mostly too low. That missed our marks, but beat predicting no change between like cases. HSE06's isotropic hyperfine couplings were a median of 22% from 9 measured ones. That missed our marks, but beat predicting no change between like cases. For Al₂O₃ on As-terminated In₀.₅Ga₀.₅As(001), the HSE06 barrier for holes from In₀.₅Ga₀.₅As into amorphous Al₂O₃, as a mean over its interfaces, is 1.17 eV (44%) over one laboratory's measurement. For Al₂O₃ on As-terminated In₀.₅Ga₀.₅As(001), the HSE06 barrier for electrons from the valence edge of In₀.₅Ga₀.₅As into amorphous Al₂O₃, as a mean over its interfaces, is 1.76 eV (52%) under the median of 2 laboratories' measurements. On Al₂O₃ on As-terminated In₀.₅Ga₀.₅As(001): Its faces' As was allowed to bond to the film's metal but not to O, which sets a large dipole. Seven As atoms there are threefold. In HSE06 the film's bands, and probably its defects' levels with them, lie 1.7 eV lower against the channel than on a cation-terminated (001) face, and the barrier for electrons is 1.1 eV in place of 2.8. Measured barriers are nearer the latter."], "members": [{"member": "Br", "note": "At mid-gap HSE06 has the charge −1 when bare, and 0 with the passivant. The stack was built round an H atom at this site, so a larger passivant may have less room than one that was there as the insulator grew. In HSE06 the passivant isn't only a cap, as it also bonds to other atoms: in charge 0, Al200. Such a charge's energies aren't those of one bond. Bare: In r²SCAN the search found a lower electronic state for charge +1, whose energy is given without a relaxation of its own. ", "HSE06": -0.77, "HISS": -0.95, "r²SCAN": -0.85}, {"member": "Cl", "note": "At mid-gap HSE06 has the charge −1 when bare, and −1 with the passivant. The stack was built round an H atom at this site, so a larger passivant may have less room than one that was there as the insulator grew. In HSE06's charge −1 the passivant has left the defect's own atoms, and bonds to Al113 and Al190. In HSE06's charge −2 the passivant has left the defect's own atoms, and bonds to Al113 and Al190. Bare: In r²SCAN the search found a lower electronic state for charge +1, whose energy is given without a relaxation of its own. With the passivant: In HSE06's charge −1 and −2 every held start rebonded, so that the defect left the site at which it was made, or spread into the glass. A level to a charge that stayed includes that rearrangement, which needn't be undone when the carrier returns. With the passivant: In r²SCAN charge 0 lies 0.12 eV lower, by its relaxation alone, once the defect has moved to a site nearby, which isn't counted here.", "HSE06": -1.65, "HISS": -1.85, "r²SCAN": -1.93}, {"member": "F", "note": "At mid-gap HSE06 has the charge −1 when bare, and −1 with the passivant. The stack was built round an H atom at this site, so a larger passivant may have less room than one that was there as the insulator grew. In HSE06's charge 0 the passivant has left the defect's own atoms, and bonds to Al135. In HSE06's charge −1 the passivant has left the defect's own atoms, and bonds to Al135. In HSE06's charge −2 the passivant has left the defect's own atoms, and bonds to Al135. Bare: In r²SCAN the search found a lower electronic state for charge +1, whose energy is given without a relaxation of its own. With the passivant: In HSE06's charge 0, −1 and −2 every held start rebonded, so that the defect left the site at which it was made, or spread into the glass.", "HSE06": -4.33, "HISS": -4.59, "r²SCAN": -4.54}, {"member": "H", "note": "At mid-gap HSE06 has the charge −1 when bare, and 0 with the passivant. Bare: In r²SCAN the search found a lower electronic state for charge +1, whose energy is given without a relaxation of its own. With the passivant: In HSE06's charge −1 and −2 every held start rebonded, so that the defect left the site at which it was made, or spread into the glass. A level to a charge that stayed includes that rearrangement, which needn't be undone when the carrier returns.", "HISS": -0.57, "r²SCAN": -0.36}, {"member": "NH₂", "note": "At mid-gap HSE06 has the charge −1 when bare, and 0 with the passivant. The stack was built round an H atom at this site, so a larger passivant may have less room than one that was there as the insulator grew. In HSE06 the passivant isn't only a cap, as it also bonds to other atoms: in charge 0, Al200. Such a charge's energies aren't those of one bond. Bare: In r²SCAN the search found a lower electronic state for charge +1, whose energy is given without a relaxation of its own. ", "HSE06": -1.24, "HISS": -1.4, "r²SCAN": -1.25}, {"member": "O", "note": "At mid-gap HSE06 has the charge −1 when bare, and −1 with the passivant. The stack was built round an H atom at this site, so a larger passivant may have less room than one that was there as the insulator grew. In HSE06 the passivant isn't only a cap, as it also bonds to other atoms: in charge +1 and 0, Ga92; in charge −1, Al135 and Al200. Such a charge's energies aren't those of one bond. In HSE06's charge −2 the passivant has left the defect's own atoms, and bonds to Al135, Al180 and Al200. In HSE06's charge −3 the passivant has left the defect's own atoms, and bonds to Al135, Al180 and Al200. Bare: In r²SCAN the search found a lower electronic state for charge +1, whose energy is given without a relaxation of its own. With the passivant: In HSE06's charge −2 and −3 every held start rebonded, so that the defect left the site at which it was made, or spread into the glass. A level to a charge that stayed includes that rearrangement, which needn't be undone when the carrier returns. With the passivant: In charge +1 the atoms ended in different forms in HSE06 and r²SCAN, so part of their difference is one of structure.", "HSE06": -2.62, "HISS": -2.78, "r²SCAN": -2.8}, {"member": "O in place of the As", "note": "At mid-gap HSE06 has the charge −1 when bare, and −2 with the passivant. Bare: In r²SCAN the search found a lower electronic state for charge +1, whose energy is given without a relaxation of its own. With the passivant: In HSE06's charge +2 every held start rebonded, so that the defect left the site at which it was made, or spread into the glass. A level to a charge that stayed includes that rearrangement, which needn't be undone when the carrier returns. With the passivant: In HSE06's charge −2 the stack has rebonded well beyond the defect, and an atom over 5 Å away has moved by over 1 Å. Its energy and levels include that rearrangement."}, {"member": "OH", "note": "At mid-gap HSE06 has the charge −1 when bare, and −1 with the passivant. The stack was built round an H atom at this site, so a larger passivant may have less room than one that was there as the insulator grew. In HSE06 the passivant isn't only a cap, as it also bonds to other atoms: in charge 0, Al200. Such a charge's energies aren't those of one bond. In HSE06's charge −1 the passivant has left the defect's own atoms, and bonds to Al135 and Al200. In HSE06's charge −2 the passivant has left the defect's own atoms, and bonds to Al135 and Al200. Bare: In r²SCAN the search found a lower electronic state for charge +1, whose energy is given without a relaxation of its own. With the passivant: In HSE06's charge −1 and −2 every held start rebonded, so that the defect left the site at which it was made, or spread into the glass. A level to a charge that stayed includes that rearrangement, which needn't be undone when the carrier returns. With the passivant: In r²SCAN charge 0 lies 0.27 eV lower, by its relaxation alone, once the defect has moved to a site nearby, which isn't counted here.", "HSE06": -3.34, "HISS": -3.68, "r²SCAN": -3.49}, {"member": "S", "note": "At mid-gap HSE06 has the charge −1 when bare, and −1 with the passivant. The stack was built round an H atom at this site, so a larger passivant may have less room than one that was there as the insulator grew. In HSE06 the passivant isn't only a cap, as it also bonds to other atoms: in charge +1 and 0, In91 and Ga92; in charge −1, Al135 and Al200. Such a charge's energies aren't those of one bond. Bare: In r²SCAN the search found a lower electronic state for charge +1, whose energy is given without a relaxation of its own. With the passivant: In HSE06 these atoms have left their sites in the clean stack, by up to 1.8 Å: in charge +1 and 0, As99. The energies and levels of such a charge include that rearrangement. With the passivant: In charge +1 and 0 the atoms ended in different forms in HSE06 and r²SCAN, so part of their difference is one of structure.", "HSE06": -0.96}, {"member": "S in place of the As", "note": "At mid-gap HSE06 has the charge −1 when bare, and 0 with the passivant. Bare: In r²SCAN the search found a lower electronic state for charge +1, whose energy is given without a relaxation of its own. With the passivant: In HSE06's charge −2 the stack has rebonded well beyond the defect, and an atom over 5 Å away has moved by over 1 Å. Its energy and levels include that rearrangement.", "HSE06": -0.95, "HISS": -0.95, "r²SCAN": -0.89}, {"member": "SH", "note": "At mid-gap HSE06 has the charge −1 when bare, and 0 with the passivant. The stack was built round an H atom at this site, so a larger passivant may have less room than one that was there as the insulator grew. In HSE06 the passivant isn't only a cap, as it also bonds to other atoms: in charge 0, Al200. Such a charge's energies aren't those of one bond. In HSE06's charge −1 the passivant has left the defect's own atoms, and bonds to Al135 and Al200. In HSE06's charge −2 the passivant has left the defect's own atoms, and bonds to Al135 and Al200. Bare: In r²SCAN the search found a lower electronic state for charge +1, whose energy is given without a relaxation of its own. With the passivant: In HSE06's charge −1 and −2 every held start rebonded, so that the defect left the site at which it was made, or spread into the glass. A level to a charge that stayed includes that rearrangement, which needn't be undone when the carrier returns.", "HSE06": -0.69, "HISS": -0.91, "r²SCAN": -0.64}, {"member": "Se in place of the As", "note": "At mid-gap HSE06 has the charge −1 when bare, and 0 with the passivant. Bare: In r²SCAN the search found a lower electronic state for charge +1, whose energy is given without a relaxation of its own. With the passivant: In HSE06's charge −2 the stack has rebonded well beyond the defect, and an atom over 5 Å away has moved by over 1 Å. Its energy and levels include that rearrangement.", "HSE06": -1.07, "HISS": -1.11}]}, {"quantity": "the level 0/−1 with the passivant, in eV over the valence edge of In₀.₅Ga₀.₅As", "methods_and_checks": ["Plane-wave PAW DFT, with waves that fade out about a cutoff of 510 eV and end at 561, the one k-point (¼, ¼, ¼) and 0.01 eV of Gaussian smearing. The meta-GGA r²SCAN and the screened hybrid HSE06 each relaxed all the atoms, at a fixed lattice. The learned potential PET-MAD proposed the forms. Each defect is in its lowest held charge, and a group such as OH is whole unless a note says otherwise. A layer's band edges are calculated apart, in the same functional on a k-mesh, and lined up by the potential at its inner atoms. They are the bulk material's, and lack a thin layer's confinement, though a monolayer's are those of the lone sheet. A crystal's have r²SCAN's shift from spin–orbit coupling, which nothing else has, and a glass's lie in the tails of its bands. Against 10 measured activation energies of H₂'s reaction with dangling bonds and of the H's loss, with zero-point terms, HSE06 was 0.35 eV off on average (16% of their size). That missed our marks, but beat predicting no change between like cases. The others' mean misses were: HISS 0.36 eV (17%), r²SCAN 0.39 eV (18%). At the Si and Ge of a channel, its barriers counted from H₂ in the gas were on average 0.33 eV too low (21%), and its energies to free an H atom 0.48 eV too high (18%). Some of the measured barriers count from H₂ dissolved in the oxide, which could move that first error by 0.1 eV (6%) either way. Those are all in Si, SiGe, SiC or SiO₂, and no other material's, passivant's or step's energy was checked. r²SCAN's anharmonic X–H stretches were on average 2.6% from 12 measured ones, some of them on free surfaces. That failed our check, as it did no better between like cases than predicting no change. Against 10 measured levels of dangling bonds at Si and SiC under SiO₂, HSE06 was 0.58 eV off on average (28% of the gap). That failed our check, as it did no better between like cases than predicting no change. On Si its +1/0 levels were on average 0.31 eV too low (28%), and its 0/−1 levels 0.13 eV too high (12%). On SiC those of a C adatom over a second-layer C, which may not be the measured centre, were 2.01 eV too high (62%). Against 46 measured levels of main-group defects in bulk crystals, placed in the middle of such stacks' channels, HSE06 gave a value for 43, and was 0.13 eV off on average (7% of the gap). That missed our marks, but beat predicting no change between like cases. Against 24 measured levels of transition metals placed likewise, HSE06 was 0.18 eV off on average (13% of the gap). That passed our check. Against 9 measured levels in insulators, which are less surely assigned, HSE06 gave a value for 7, and was 0.54 eV off on average (8% of the insulator's calculated gap), mostly too low. That missed our marks, but beat predicting no change between like cases. Against 36 measured valence offsets at insulators, HSE06 was 0.73 eV off on average (36% of their size), mostly too low. That missed our marks, but beat predicting no change between like cases. HSE06's isotropic hyperfine couplings were a median of 22% from 9 measured ones. That missed our marks, but beat predicting no change between like cases. For Al₂O₃ on As-terminated In₀.₅Ga₀.₅As(001), the HSE06 barrier for holes from In₀.₅Ga₀.₅As into amorphous Al₂O₃, as a mean over its interfaces, is 1.17 eV (44%) over one laboratory's measurement. For Al₂O₃ on As-terminated In₀.₅Ga₀.₅As(001), the HSE06 barrier for electrons from the valence edge of In₀.₅Ga₀.₅As into amorphous Al₂O₃, as a mean over its interfaces, is 1.76 eV (52%) under the median of 2 laboratories' measurements. On Al₂O₃ on As-terminated In₀.₅Ga₀.₅As(001): Its faces' As was allowed to bond to the film's metal but not to O, which sets a large dipole. Seven As atoms there are threefold. In HSE06 the film's bands, and probably its defects' levels with them, lie 1.7 eV lower against the channel than on a cation-terminated (001) face, and the barrier for electrons is 1.1 eV in place of 2.8. Measured barriers are nearer the latter."], "members": [{"member": "Cl", "note": "The stack was built round an H atom at this site, so a larger passivant may have less room than one that was there as the insulator grew. In HSE06's charge −1 the passivant has left the defect's own atoms, and bonds to Al113 and Al190. In HSE06's charge −2 the passivant has left the defect's own atoms, and bonds to Al113 and Al190. Bare: In r²SCAN the search found a lower electronic state for charge +1, whose energy is given without a relaxation of its own. With the passivant: In HSE06's charge −1 and −2 every held start rebonded, so that the defect left the site at which it was made, or spread into the glass. A level to a charge that stayed includes that rearrangement, which needn't be undone when the carrier returns. With the passivant: In r²SCAN charge 0 lies 0.12 eV lower, by its relaxation alone, once the defect has moved to a site nearby, which isn't counted here.", "HISS": -0.02, "TASK": -0.68, "r²SCAN": -0.52}, {"member": "F", "note": "The stack was built round an H atom at this site, so a larger passivant may have less room than one that was there as the insulator grew. In HSE06's charge 0 the passivant has left the defect's own atoms, and bonds to Al135. In HSE06's charge −1 the passivant has left the defect's own atoms, and bonds to Al135. In HSE06's charge −2 the passivant has left the defect's own atoms, and bonds to Al135. Bare: In r²SCAN the search found a lower electronic state for charge +1, whose energy is given without a relaxation of its own. With the passivant: In HSE06's charge 0, −1 and −2 every held start rebonded, so that the defect left the site at which it was made, or spread into the glass.", "HISS": -0.03, "TASK": -0.43, "r²SCAN": -0.35}, {"member": "H", "note": "In HSE06 these two charges are never the lowest together. Bare: In r²SCAN the search found a lower electronic state for charge +1, whose energy is given without a relaxation of its own. With the passivant: In HSE06's charge −1 and −2 every held start rebonded, so that the defect left the site at which it was made, or spread into the glass. A level to a charge that stayed includes that rearrangement, which needn't be undone when the carrier returns.", "HSE06": 1.19, "HISS": 1.34, "TASK": 0.91, "r²SCAN": 0.84}, {"member": "O", "note": "In HSE06 these two charges are never the lowest together. The stack was built round an H atom at this site, so a larger passivant may have less room than one that was there as the insulator grew. In HSE06 the passivant isn't only a cap, as it also bonds to other atoms: in charge +1 and 0, Ga92; in charge −1, Al135 and Al200. Such a charge's energies aren't those of one bond. In HSE06's charge −2 the passivant has left the defect's own atoms, and bonds to Al135, Al180 and Al200. In HSE06's charge −3 the passivant has left the defect's own atoms, and bonds to Al135, Al180 and Al200. Bare: In r²SCAN the search found a lower electronic state for charge +1, whose energy is given without a relaxation of its own. With the passivant: In HSE06's charge −2 and −3 every held start rebonded, so that the defect left the site at which it was made, or spread into the glass. A level to a charge that stayed includes that rearrangement, which needn't be undone when the carrier returns. With the passivant: In charge +1 the atoms ended in different forms in HSE06 and r²SCAN, so part of their difference is one of structure.", "HSE06": -0.82, "HISS": -0.62, "TASK": -1.13, "r²SCAN": -1.04}, {"member": "O in place of the As", "note": "In HSE06 these two charges are never the lowest together. Bare: In r²SCAN the search found a lower electronic state for charge +1, whose energy is given without a relaxation of its own. With the passivant: In HSE06's charge +2 every held start rebonded, so that the defect left the site at which it was made, or spread into the glass. A level to a charge that stayed includes that rearrangement, which needn't be undone when the carrier returns. With the passivant: In HSE06's charge −2 the stack has rebonded well beyond the defect, and an atom over 5 Å away has moved by over 1 Å. Its energy and levels include that rearrangement.", "TASK": 0.07}, {"member": "OH", "note": "The stack was built round an H atom at this site, so a larger passivant may have less room than one that was there as the insulator grew. In HSE06 the passivant isn't only a cap, as it also bonds to other atoms: in charge 0, Al200. Such a charge's energies aren't those of one bond. In HSE06's charge −1 the passivant has left the defect's own atoms, and bonds to Al135 and Al200. In HSE06's charge −2 the passivant has left the defect's own atoms, and bonds to Al135 and Al200. Bare: In r²SCAN the search found a lower electronic state for charge +1, whose energy is given without a relaxation of its own. With the passivant: In HSE06's charge −1 and −2 every held start rebonded, so that the defect left the site at which it was made, or spread into the glass. A level to a charge that stayed includes that rearrangement, which needn't be undone when the carrier returns. With the passivant: In r²SCAN charge 0 lies 0.27 eV lower, by its relaxation alone, once the defect has moved to a site nearby, which isn't counted here."}, {"member": "S", "note": "In HSE06 these two charges are never the lowest together. The stack was built round an H atom at this site, so a larger passivant may have less room than one that was there as the insulator grew. In HSE06 the passivant isn't only a cap, as it also bonds to other atoms: in charge +1 and 0, In91 and Ga92; in charge −1, Al135 and Al200. Such a charge's energies aren't those of one bond. Bare: In r²SCAN the search found a lower electronic state for charge +1, whose energy is given without a relaxation of its own. With the passivant: In HSE06 these atoms have left their sites in the clean stack, by up to 1.8 Å: in charge +1 and 0, As99. The energies and levels of such a charge include that rearrangement. With the passivant: In charge +1 and 0 the atoms ended in different forms in HSE06 and r²SCAN, so part of their difference is one of structure.", "HSE06": -0.38}, {"member": "S in place of the As", "note": "In HSE06 these two charges are never the lowest together. Bare: In r²SCAN the search found a lower electronic state for charge +1, whose energy is given without a relaxation of its own. With the passivant: In HSE06's charge −2 the stack has rebonded well beyond the defect, and an atom over 5 Å away has moved by over 1 Å. Its energy and levels include that rearrangement.", "HSE06": 0.78, "HISS": 0.84, "TASK": 0.45}, {"member": "SH", "note": "In HSE06 these two charges are never the lowest together. The stack was built round an H atom at this site, so a larger passivant may have less room than one that was there as the insulator grew. In HSE06 the passivant isn't only a cap, as it also bonds to other atoms: in charge 0, Al200. Such a charge's energies aren't those of one bond. In HSE06's charge −1 the passivant has left the defect's own atoms, and bonds to Al135 and Al200. In HSE06's charge −2 the passivant has left the defect's own atoms, and bonds to Al135 and Al200. Bare: In r²SCAN the search found a lower electronic state for charge +1, whose energy is given without a relaxation of its own. With the passivant: In HSE06's charge −1 and −2 every held start rebonded, so that the defect left the site at which it was made, or spread into the glass. A level to a charge that stayed includes that rearrangement, which needn't be undone when the carrier returns.", "HSE06": 0.8, "HISS": 1.0, "TASK": 0.62}, {"member": "Se in place of the As", "note": "In HSE06 these two charges are never the lowest together. Bare: In r²SCAN the search found a lower electronic state for charge +1, whose energy is given without a relaxation of its own. With the passivant: In HSE06's charge −2 the stack has rebonded well beyond the defect, and an atom over 5 Å away has moved by over 1 Å. Its energy and levels include that rearrangement.", "HSE06": 0.87, "HISS": 0.94, "TASK": 0.59}]}, {"quantity": "the level −1/−2 with the passivant, in eV over the valence edge of In₀.₅Ga₀.₅As", "methods_and_checks": ["Plane-wave PAW DFT, with waves that fade out about a cutoff of 510 eV and end at 561, the one k-point (¼, ¼, ¼) and 0.01 eV of Gaussian smearing. The meta-GGA r²SCAN and the screened hybrid HSE06 each relaxed all the atoms, at a fixed lattice. The learned potential PET-MAD proposed the forms. Each defect is in its lowest held charge, and a group such as OH is whole unless a note says otherwise. A layer's band edges are calculated apart, in the same functional on a k-mesh, and lined up by the potential at its inner atoms. They are the bulk material's, and lack a thin layer's confinement, though a monolayer's are those of the lone sheet. A crystal's have r²SCAN's shift from spin–orbit coupling, which nothing else has, and a glass's lie in the tails of its bands. Against 10 measured activation energies of H₂'s reaction with dangling bonds and of the H's loss, with zero-point terms, HSE06 was 0.35 eV off on average (16% of their size). That missed our marks, but beat predicting no change between like cases. The others' mean misses were: HISS 0.36 eV (17%), r²SCAN 0.39 eV (18%). At the Si and Ge of a channel, its barriers counted from H₂ in the gas were on average 0.33 eV too low (21%), and its energies to free an H atom 0.48 eV too high (18%). Some of the measured barriers count from H₂ dissolved in the oxide, which could move that first error by 0.1 eV (6%) either way. Those are all in Si, SiGe, SiC or SiO₂, and no other material's, passivant's or step's energy was checked. r²SCAN's anharmonic X–H stretches were on average 2.6% from 12 measured ones, some of them on free surfaces. That failed our check, as it did no better between like cases than predicting no change. Against 10 measured levels of dangling bonds at Si and SiC under SiO₂, HSE06 was 0.58 eV off on average (28% of the gap). That failed our check, as it did no better between like cases than predicting no change. On Si its +1/0 levels were on average 0.31 eV too low (28%), and its 0/−1 levels 0.13 eV too high (12%). On SiC those of a C adatom over a second-layer C, which may not be the measured centre, were 2.01 eV too high (62%). Against 46 measured levels of main-group defects in bulk crystals, placed in the middle of such stacks' channels, HSE06 gave a value for 43, and was 0.13 eV off on average (7% of the gap). That missed our marks, but beat predicting no change between like cases. Against 24 measured levels of transition metals placed likewise, HSE06 was 0.18 eV off on average (13% of the gap). That passed our check. Against 9 measured levels in insulators, which are less surely assigned, HSE06 gave a value for 7, and was 0.54 eV off on average (8% of the insulator's calculated gap), mostly too low. That missed our marks, but beat predicting no change between like cases. Against 36 measured valence offsets at insulators, HSE06 was 0.73 eV off on average (36% of their size), mostly too low. That missed our marks, but beat predicting no change between like cases. HSE06's isotropic hyperfine couplings were a median of 22% from 9 measured ones. That missed our marks, but beat predicting no change between like cases. For Al₂O₃ on As-terminated In₀.₅Ga₀.₅As(001), the HSE06 barrier for holes from In₀.₅Ga₀.₅As into amorphous Al₂O₃, as a mean over its interfaces, is 1.17 eV (44%) over one laboratory's measurement. For Al₂O₃ on As-terminated In₀.₅Ga₀.₅As(001), the HSE06 barrier for electrons from the valence edge of In₀.₅Ga₀.₅As into amorphous Al₂O₃, as a mean over its interfaces, is 1.76 eV (52%) under the median of 2 laboratories' measurements. On Al₂O₃ on As-terminated In₀.₅Ga₀.₅As(001): Its faces' As was allowed to bond to the film's metal but not to O, which sets a large dipole. Seven As atoms there are threefold. In HSE06 the film's bands, and probably its defects' levels with them, lie 1.7 eV lower against the channel than on a cation-terminated (001) face, and the barrier for electrons is 1.1 eV in place of 2.8. Measured barriers are nearer the latter."], "members": [{"member": "Cl", "note": "The stack was built round an H atom at this site, so a larger passivant may have less room than one that was there as the insulator grew. In HSE06's charge −1 the passivant has left the defect's own atoms, and bonds to Al113 and Al190. In HSE06's charge −2 the passivant has left the defect's own atoms, and bonds to Al113 and Al190. Bare: In r²SCAN the search found a lower electronic state for charge +1, whose energy is given without a relaxation of its own. With the passivant: In HSE06's charge −1 and −2 every held start rebonded, so that the defect left the site at which it was made, or spread into the glass. A level to a charge that stayed includes that rearrangement, which needn't be undone when the carrier returns. With the passivant: In r²SCAN charge 0 lies 0.12 eV lower, by its relaxation alone, once the defect has moved to a site nearby, which isn't counted here.", "HSE06": 0.34}, {"member": "F", "note": "The stack was built round an H atom at this site, so a larger passivant may have less room than one that was there as the insulator grew. In HSE06's charge 0 the passivant has left the defect's own atoms, and bonds to Al135. In HSE06's charge −1 the passivant has left the defect's own atoms, and bonds to Al135. In HSE06's charge −2 the passivant has left the defect's own atoms, and bonds to Al135. Bare: In r²SCAN the search found a lower electronic state for charge +1, whose energy is given without a relaxation of its own. With the passivant: In HSE06's charge 0, −1 and −2 every held start rebonded, so that the defect left the site at which it was made, or spread into the glass.", "HSE06": 0.35, "HISS": 0.52}, {"member": "H", "note": "In HSE06 these two charges are never the lowest together. Bare: In r²SCAN the search found a lower electronic state for charge +1, whose energy is given without a relaxation of its own. With the passivant: In HSE06's charge −1 and −2 every held start rebonded, so that the defect left the site at which it was made, or spread into the glass. A level to a charge that stayed includes that rearrangement, which needn't be undone when the carrier returns.", "HSE06": 0.03, "HISS": 0.21}, {"member": "O", "note": "In HSE06 these two charges are never the lowest together. The stack was built round an H atom at this site, so a larger passivant may have less room than one that was there as the insulator grew. In HSE06 the passivant isn't only a cap, as it also bonds to other atoms: in charge +1 and 0, Ga92; in charge −1, Al135 and Al200. Such a charge's energies aren't those of one bond. In HSE06's charge −2 the passivant has left the defect's own atoms, and bonds to Al135, Al180 and Al200. In HSE06's charge −3 the passivant has left the defect's own atoms, and bonds to Al135, Al180 and Al200. Bare: In r²SCAN the search found a lower electronic state for charge +1, whose energy is given without a relaxation of its own. With the passivant: In HSE06's charge −2 and −3 every held start rebonded, so that the defect left the site at which it was made, or spread into the glass. A level to a charge that stayed includes that rearrangement, which needn't be undone when the carrier returns. With the passivant: In charge +1 the atoms ended in different forms in HSE06 and r²SCAN, so part of their difference is one of structure.", "HSE06": 0.56, "HISS": 0.59, "TASK": 0.57, "r²SCAN": 0.32}, {"member": "O in place of the As", "note": "In HSE06 these two charges are never the lowest together. Bare: In r²SCAN the search found a lower electronic state for charge +1, whose energy is given without a relaxation of its own. With the passivant: In HSE06's charge +2 every held start rebonded, so that the defect left the site at which it was made, or spread into the glass. A level to a charge that stayed includes that rearrangement, which needn't be undone when the carrier returns. With the passivant: In HSE06's charge −2 the stack has rebonded well beyond the defect, and an atom over 5 Å away has moved by over 1 Å. Its energy and levels include that rearrangement.", "HSE06": -0.09, "HISS": 0.08}, {"member": "OH", "note": "The stack was built round an H atom at this site, so a larger passivant may have less room than one that was there as the insulator grew. In HSE06 the passivant isn't only a cap, as it also bonds to other atoms: in charge 0, Al200. Such a charge's energies aren't those of one bond. In HSE06's charge −1 the passivant has left the defect's own atoms, and bonds to Al135 and Al200. In HSE06's charge −2 the passivant has left the defect's own atoms, and bonds to Al135 and Al200. Bare: In r²SCAN the search found a lower electronic state for charge +1, whose energy is given without a relaxation of its own. With the passivant: In HSE06's charge −1 and −2 every held start rebonded, so that the defect left the site at which it was made, or spread into the glass. A level to a charge that stayed includes that rearrangement, which needn't be undone when the carrier returns. With the passivant: In r²SCAN charge 0 lies 0.27 eV lower, by its relaxation alone, once the defect has moved to a site nearby, which isn't counted here.", "HISS": 0.68, "TASK": 0.42}, {"member": "S in place of the As", "note": "In HSE06 these two charges are never the lowest together. Bare: In r²SCAN the search found a lower electronic state for charge +1, whose energy is given without a relaxation of its own. With the passivant: In HSE06's charge −2 the stack has rebonded well beyond the defect, and an atom over 5 Å away has moved by over 1 Å. Its energy and levels include that rearrangement.", "HSE06": 0.0}, {"member": "SH", "note": "In HSE06 these two charges are never the lowest together. The stack was built round an H atom at this site, so a larger passivant may have less room than one that was there as the insulator grew. In HSE06 the passivant isn't only a cap, as it also bonds to other atoms: in charge 0, Al200. Such a charge's energies aren't those of one bond. In HSE06's charge −1 the passivant has left the defect's own atoms, and bonds to Al135 and Al200. In HSE06's charge −2 the passivant has left the defect's own atoms, and bonds to Al135 and Al200. Bare: In r²SCAN the search found a lower electronic state for charge +1, whose energy is given without a relaxation of its own. With the passivant: In HSE06's charge −1 and −2 every held start rebonded, so that the defect left the site at which it was made, or spread into the glass. A level to a charge that stayed includes that rearrangement, which needn't be undone when the carrier returns.", "HISS": 0.74, "TASK": 0.52, "r²SCAN": 0.34}, {"member": "Se in place of the As", "note": "In HSE06 these two charges are never the lowest together. Bare: In r²SCAN the search found a lower electronic state for charge +1, whose energy is given without a relaxation of its own. With the passivant: In HSE06's charge −2 the stack has rebonded well beyond the defect, and an atom over 5 Å away has moved by over 1 Å. Its energy and levels include that rearrangement.", "HSE06": 0.04}]}, {"quantity": "the level 0/−2 with the passivant, in eV over the valence edge of In₀.₅Ga₀.₅As", "methods_and_checks": ["Plane-wave PAW DFT, with waves that fade out about a cutoff of 510 eV and end at 561, the one k-point (¼, ¼, ¼) and 0.01 eV of Gaussian smearing. The meta-GGA r²SCAN and the screened hybrid HSE06 each relaxed all the atoms, at a fixed lattice. The learned potential PET-MAD proposed the forms. Each defect is in its lowest held charge, and a group such as OH is whole unless a note says otherwise. A layer's band edges are calculated apart, in the same functional on a k-mesh, and lined up by the potential at its inner atoms. They are the bulk material's, and lack a thin layer's confinement, though a monolayer's are those of the lone sheet. A crystal's have r²SCAN's shift from spin–orbit coupling, which nothing else has, and a glass's lie in the tails of its bands. Against 10 measured activation energies of H₂'s reaction with dangling bonds and of the H's loss, with zero-point terms, HSE06 was 0.35 eV off on average (16% of their size). That missed our marks, but beat predicting no change between like cases. The others' mean misses were: HISS 0.36 eV (17%), r²SCAN 0.39 eV (18%). At the Si and Ge of a channel, its barriers counted from H₂ in the gas were on average 0.33 eV too low (21%), and its energies to free an H atom 0.48 eV too high (18%). Some of the measured barriers count from H₂ dissolved in the oxide, which could move that first error by 0.1 eV (6%) either way. Those are all in Si, SiGe, SiC or SiO₂, and no other material's, passivant's or step's energy was checked. r²SCAN's anharmonic X–H stretches were on average 2.6% from 12 measured ones, some of them on free surfaces. That failed our check, as it did no better between like cases than predicting no change. Against 10 measured levels of dangling bonds at Si and SiC under SiO₂, HSE06 was 0.58 eV off on average (28% of the gap). That failed our check, as it did no better between like cases than predicting no change. On Si its +1/0 levels were on average 0.31 eV too low (28%), and its 0/−1 levels 0.13 eV too high (12%). On SiC those of a C adatom over a second-layer C, which may not be the measured centre, were 2.01 eV too high (62%). Against 46 measured levels of main-group defects in bulk crystals, placed in the middle of such stacks' channels, HSE06 gave a value for 43, and was 0.13 eV off on average (7% of the gap). That missed our marks, but beat predicting no change between like cases. Against 24 measured levels of transition metals placed likewise, HSE06 was 0.18 eV off on average (13% of the gap). That passed our check. Against 9 measured levels in insulators, which are less surely assigned, HSE06 gave a value for 7, and was 0.54 eV off on average (8% of the insulator's calculated gap), mostly too low. That missed our marks, but beat predicting no change between like cases. Against 36 measured valence offsets at insulators, HSE06 was 0.73 eV off on average (36% of their size), mostly too low. That missed our marks, but beat predicting no change between like cases. HSE06's isotropic hyperfine couplings were a median of 22% from 9 measured ones. That missed our marks, but beat predicting no change between like cases. For Al₂O₃ on As-terminated In₀.₅Ga₀.₅As(001), the HSE06 barrier for holes from In₀.₅Ga₀.₅As into amorphous Al₂O₃, as a mean over its interfaces, is 1.17 eV (44%) over one laboratory's measurement. For Al₂O₃ on As-terminated In₀.₅Ga₀.₅As(001), the HSE06 barrier for electrons from the valence edge of In₀.₅Ga₀.₅As into amorphous Al₂O₃, as a mean over its interfaces, is 1.76 eV (52%) under the median of 2 laboratories' measurements. On Al₂O₃ on As-terminated In₀.₅Ga₀.₅As(001): Its faces' As was allowed to bond to the film's metal but not to O, which sets a large dipole. Seven As atoms there are threefold. In HSE06 the film's bands, and probably its defects' levels with them, lie 1.7 eV lower against the channel than on a cation-terminated (001) face, and the barrier for electrons is 1.1 eV in place of 2.8. Measured barriers are nearer the latter."], "members": [{"member": "H", "note": "Bare: In r²SCAN the search found a lower electronic state for charge +1, whose energy is given without a relaxation of its own. With the passivant: In HSE06's charge −1 and −2 every held start rebonded, so that the defect left the site at which it was made, or spread into the glass. A level to a charge that stayed includes that rearrangement, which needn't be undone when the carrier returns.", "HSE06": 0.61, "HISS": 0.77, "TASK": 0.38}, {"member": "O in place of the As", "note": "Bare: In r²SCAN the search found a lower electronic state for charge +1, whose energy is given without a relaxation of its own. With the passivant: In HSE06's charge +2 every held start rebonded, so that the defect left the site at which it was made, or spread into the glass. A level to a charge that stayed includes that rearrangement, which needn't be undone when the carrier returns. With the passivant: In HSE06's charge −2 the stack has rebonded well beyond the defect, and an atom over 5 Å away has moved by over 1 Å. Its energy and levels include that rearrangement.", "TASK": -0.1, "r²SCAN": -0.06}, {"member": "S in place of the As", "note": "Bare: In r²SCAN the search found a lower electronic state for charge +1, whose energy is given without a relaxation of its own. With the passivant: In HSE06's charge −2 the stack has rebonded well beyond the defect, and an atom over 5 Å away has moved by over 1 Å. Its energy and levels include that rearrangement."}, {"member": "SH", "note": "The stack was built round an H atom at this site, so a larger passivant may have less room than one that was there as the insulator grew. In HSE06 the passivant isn't only a cap, as it also bonds to other atoms: in charge 0, Al200. Such a charge's energies aren't those of one bond. In HSE06's charge −1 the passivant has left the defect's own atoms, and bonds to Al135 and Al200. In HSE06's charge −2 the passivant has left the defect's own atoms, and bonds to Al135 and Al200. Bare: In r²SCAN the search found a lower electronic state for charge +1, whose energy is given without a relaxation of its own. With the passivant: In HSE06's charge −1 and −2 every held start rebonded, so that the defect left the site at which it was made, or spread into the glass. A level to a charge that stayed includes that rearrangement, which needn't be undone when the carrier returns.", "HSE06": 0.68, "HISS": 0.87, "TASK": 0.57, "r²SCAN": 0.44}, {"member": "Se in place of the As", "note": "Bare: In r²SCAN the search found a lower electronic state for charge +1, whose energy is given without a relaxation of its own. With the passivant: In HSE06's charge −2 the stack has rebonded well beyond the defect, and an atom over 5 Å away has moved by over 1 Å. Its energy and levels include that rearrangement.", "r²SCAN": 0.2}]}, {"quantity": "the level +1/0 with the passivant, in eV over the valence edge of In₀.₅Ga₀.₅As", "methods_and_checks": ["Plane-wave PAW DFT, with waves that fade out about a cutoff of 510 eV and end at 561, the one k-point (¼, ¼, ¼) and 0.01 eV of Gaussian smearing. The meta-GGA r²SCAN and the screened hybrid HSE06 each relaxed all the atoms, at a fixed lattice. The learned potential PET-MAD proposed the forms. Each defect is in its lowest held charge, and a group such as OH is whole unless a note says otherwise. A layer's band edges are calculated apart, in the same functional on a k-mesh, and lined up by the potential at its inner atoms. They are the bulk material's, and lack a thin layer's confinement, though a monolayer's are those of the lone sheet. A crystal's have r²SCAN's shift from spin–orbit coupling, which nothing else has, and a glass's lie in the tails of its bands. Against 10 measured activation energies of H₂'s reaction with dangling bonds and of the H's loss, with zero-point terms, HSE06 was 0.35 eV off on average (16% of their size). That missed our marks, but beat predicting no change between like cases. The others' mean misses were: HISS 0.36 eV (17%), r²SCAN 0.39 eV (18%). At the Si and Ge of a channel, its barriers counted from H₂ in the gas were on average 0.33 eV too low (21%), and its energies to free an H atom 0.48 eV too high (18%). Some of the measured barriers count from H₂ dissolved in the oxide, which could move that first error by 0.1 eV (6%) either way. Those are all in Si, SiGe, SiC or SiO₂, and no other material's, passivant's or step's energy was checked. r²SCAN's anharmonic X–H stretches were on average 2.6% from 12 measured ones, some of them on free surfaces. That failed our check, as it did no better between like cases than predicting no change. Against 10 measured levels of dangling bonds at Si and SiC under SiO₂, HSE06 was 0.58 eV off on average (28% of the gap). That failed our check, as it did no better between like cases than predicting no change. On Si its +1/0 levels were on average 0.31 eV too low (28%), and its 0/−1 levels 0.13 eV too high (12%). On SiC those of a C adatom over a second-layer C, which may not be the measured centre, were 2.01 eV too high (62%). Against 46 measured levels of main-group defects in bulk crystals, placed in the middle of such stacks' channels, HSE06 gave a value for 43, and was 0.13 eV off on average (7% of the gap). That missed our marks, but beat predicting no change between like cases. Against 24 measured levels of transition metals placed likewise, HSE06 was 0.18 eV off on average (13% of the gap). That passed our check. Against 9 measured levels in insulators, which are less surely assigned, HSE06 gave a value for 7, and was 0.54 eV off on average (8% of the insulator's calculated gap), mostly too low. That missed our marks, but beat predicting no change between like cases. Against 36 measured valence offsets at insulators, HSE06 was 0.73 eV off on average (36% of their size), mostly too low. That missed our marks, but beat predicting no change between like cases. HSE06's isotropic hyperfine couplings were a median of 22% from 9 measured ones. That missed our marks, but beat predicting no change between like cases. For Al₂O₃ on As-terminated In₀.₅Ga₀.₅As(001), the HSE06 barrier for holes from In₀.₅Ga₀.₅As into amorphous Al₂O₃, as a mean over its interfaces, is 1.17 eV (44%) over one laboratory's measurement. For Al₂O₃ on As-terminated In₀.₅Ga₀.₅As(001), the HSE06 barrier for electrons from the valence edge of In₀.₅Ga₀.₅As into amorphous Al₂O₃, as a mean over its interfaces, is 1.76 eV (52%) under the median of 2 laboratories' measurements. On Al₂O₃ on As-terminated In₀.₅Ga₀.₅As(001): Its faces' As was allowed to bond to the film's metal but not to O, which sets a large dipole. Seven As atoms there are threefold. In HSE06 the film's bands, and probably its defects' levels with them, lie 1.7 eV lower against the channel than on a cation-terminated (001) face, and the barrier for electrons is 1.1 eV in place of 2.8. Measured barriers are nearer the latter."], "members": [{"member": "O", "note": "In HSE06 these two charges are never the lowest together. The stack was built round an H atom at this site, so a larger passivant may have less room than one that was there as the insulator grew. In HSE06 the passivant isn't only a cap, as it also bonds to other atoms: in charge +1 and 0, Ga92; in charge −1, Al135 and Al200. Such a charge's energies aren't those of one bond. In HSE06's charge −2 the passivant has left the defect's own atoms, and bonds to Al135, Al180 and Al200. In HSE06's charge −3 the passivant has left the defect's own atoms, and bonds to Al135, Al180 and Al200. Bare: In r²SCAN the search found a lower electronic state for charge +1, whose energy is given without a relaxation of its own. With the passivant: In HSE06's charge −2 and −3 every held start rebonded, so that the defect left the site at which it was made, or spread into the glass. A level to a charge that stayed includes that rearrangement, which needn't be undone when the carrier returns. With the passivant: In charge +1 the atoms ended in different forms in HSE06 and r²SCAN, so part of their difference is one of structure.", "HISS": -0.08, "TASK": -0.34, "r²SCAN": -0.32}, {"member": "O in place of the As", "note": "Bare: In r²SCAN the search found a lower electronic state for charge +1, whose energy is given without a relaxation of its own. With the passivant: In HSE06's charge +2 every held start rebonded, so that the defect left the site at which it was made, or spread into the glass. A level to a charge that stayed includes that rearrangement, which needn't be undone when the carrier returns. With the passivant: In HSE06's charge −2 the stack has rebonded well beyond the defect, and an atom over 5 Å away has moved by over 1 Å. Its energy and levels include that rearrangement.", "HSE06": -0.08, "HISS": 0.11}, {"member": "S", "note": "In HSE06 these two charges are never the lowest together. The stack was built round an H atom at this site, so a larger passivant may have less room than one that was there as the insulator grew. In HSE06 the passivant isn't only a cap, as it also bonds to other atoms: in charge +1 and 0, In91 and Ga92; in charge −1, Al135 and Al200. Such a charge's energies aren't those of one bond. Bare: In r²SCAN the search found a lower electronic state for charge +1, whose energy is given without a relaxation of its own. With the passivant: In HSE06 these atoms have left their sites in the clean stack, by up to 1.8 Å: in charge +1 and 0, As99. The energies and levels of such a charge include that rearrangement. With the passivant: In charge +1 and 0 the atoms ended in different forms in HSE06 and r²SCAN, so part of their difference is one of structure.", "HSE06": -0.09, "HISS": -0.07, "TASK": -0.3}]}, {"quantity": "the level +1/−1 with the passivant, in eV over the valence edge of In₀.₅Ga₀.₅As", "methods_and_checks": ["Plane-wave PAW DFT, with waves that fade out about a cutoff of 510 eV and end at 561, the one k-point (¼, ¼, ¼) and 0.01 eV of Gaussian smearing. The meta-GGA r²SCAN and the screened hybrid HSE06 each relaxed all the atoms, at a fixed lattice. The learned potential PET-MAD proposed the forms. Each defect is in its lowest held charge, and a group such as OH is whole unless a note says otherwise. A layer's band edges are calculated apart, in the same functional on a k-mesh, and lined up by the potential at its inner atoms. They are the bulk material's, and lack a thin layer's confinement, though a monolayer's are those of the lone sheet. A crystal's have r²SCAN's shift from spin–orbit coupling, which nothing else has, and a glass's lie in the tails of its bands. Against 10 measured activation energies of H₂'s reaction with dangling bonds and of the H's loss, with zero-point terms, HSE06 was 0.35 eV off on average (16% of their size). That missed our marks, but beat predicting no change between like cases. The others' mean misses were: HISS 0.36 eV (17%), r²SCAN 0.39 eV (18%). At the Si and Ge of a channel, its barriers counted from H₂ in the gas were on average 0.33 eV too low (21%), and its energies to free an H atom 0.48 eV too high (18%). Some of the measured barriers count from H₂ dissolved in the oxide, which could move that first error by 0.1 eV (6%) either way. Those are all in Si, SiGe, SiC or SiO₂, and no other material's, passivant's or step's energy was checked. r²SCAN's anharmonic X–H stretches were on average 2.6% from 12 measured ones, some of them on free surfaces. That failed our check, as it did no better between like cases than predicting no change. Against 10 measured levels of dangling bonds at Si and SiC under SiO₂, HSE06 was 0.58 eV off on average (28% of the gap). That failed our check, as it did no better between like cases than predicting no change. On Si its +1/0 levels were on average 0.31 eV too low (28%), and its 0/−1 levels 0.13 eV too high (12%). On SiC those of a C adatom over a second-layer C, which may not be the measured centre, were 2.01 eV too high (62%). Against 46 measured levels of main-group defects in bulk crystals, placed in the middle of such stacks' channels, HSE06 gave a value for 43, and was 0.13 eV off on average (7% of the gap). That missed our marks, but beat predicting no change between like cases. Against 24 measured levels of transition metals placed likewise, HSE06 was 0.18 eV off on average (13% of the gap). That passed our check. Against 9 measured levels in insulators, which are less surely assigned, HSE06 gave a value for 7, and was 0.54 eV off on average (8% of the insulator's calculated gap), mostly too low. That missed our marks, but beat predicting no change between like cases. Against 36 measured valence offsets at insulators, HSE06 was 0.73 eV off on average (36% of their size), mostly too low. That missed our marks, but beat predicting no change between like cases. HSE06's isotropic hyperfine couplings were a median of 22% from 9 measured ones. That missed our marks, but beat predicting no change between like cases. For Al₂O₃ on As-terminated In₀.₅Ga₀.₅As(001), the HSE06 barrier for holes from In₀.₅Ga₀.₅As into amorphous Al₂O₃, as a mean over its interfaces, is 1.17 eV (44%) over one laboratory's measurement. For Al₂O₃ on As-terminated In₀.₅Ga₀.₅As(001), the HSE06 barrier for electrons from the valence edge of In₀.₅Ga₀.₅As into amorphous Al₂O₃, as a mean over its interfaces, is 1.76 eV (52%) under the median of 2 laboratories' measurements. On Al₂O₃ on As-terminated In₀.₅Ga₀.₅As(001): Its faces' As was allowed to bond to the film's metal but not to O, which sets a large dipole. Seven As atoms there are threefold. In HSE06 the film's bands, and probably its defects' levels with them, lie 1.7 eV lower against the channel than on a cation-terminated (001) face, and the barrier for electrons is 1.1 eV in place of 2.8. Measured barriers are nearer the latter."], "members": [{"member": "O", "note": "The stack was built round an H atom at this site, so a larger passivant may have less room than one that was there as the insulator grew. In HSE06 the passivant isn't only a cap, as it also bonds to other atoms: in charge +1 and 0, Ga92; in charge −1, Al135 and Al200. Such a charge's energies aren't those of one bond. In HSE06's charge −2 the passivant has left the defect's own atoms, and bonds to Al135, Al180 and Al200. In HSE06's charge −3 the passivant has left the defect's own atoms, and bonds to Al135, Al180 and Al200. Bare: In r²SCAN the search found a lower electronic state for charge +1, whose energy is given without a relaxation of its own. With the passivant: In HSE06's charge −2 and −3 every held start rebonded, so that the defect left the site at which it was made, or spread into the glass. A level to a charge that stayed includes that rearrangement, which needn't be undone when the carrier returns. With the passivant: In charge +1 the atoms ended in different forms in HSE06 and r²SCAN, so part of their difference is one of structure.", "HSE06": -0.48, "HISS": -0.35, "TASK": -0.73, "r²SCAN": -0.68}, {"member": "S", "note": "The stack was built round an H atom at this site, so a larger passivant may have less room than one that was there as the insulator grew. In HSE06 the passivant isn't only a cap, as it also bonds to other atoms: in charge +1 and 0, In91 and Ga92; in charge −1, Al135 and Al200. Such a charge's energies aren't those of one bond. Bare: In r²SCAN the search found a lower electronic state for charge +1, whose energy is given without a relaxation of its own. With the passivant: In HSE06 these atoms have left their sites in the clean stack, by up to 1.8 Å: in charge +1 and 0, As99. The energies and levels of such a charge include that rearrangement. With the passivant: In charge +1 and 0 the atoms ended in different forms in HSE06 and r²SCAN, so part of their difference is one of structure.", "HISS": -0.11, "TASK": -0.38, "r²SCAN": -0.36}]}]}